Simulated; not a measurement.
{"fragment": "AlI3", "formula": "AlI3", "covered_by": "Al*, 4 in the cell, or 3.9 a nm²", "face": "IrAl(110)", "about": "Part of a network of reactions for the thermal atomic layer deposition of IrAl on itself. The slab was cut from the crystal at rev-vdW-DF2's lattice (a = 3.006 Å), and is 6.5 Å thick, with its lowest 50% of atoms held and Al and Ir outermost. In rev-vdW-DF2 it had the lowest surface energy, by only 1 to 3%, of 8 endings of 5 low-index faces that aren't polar, each in its smallest cell, at chemical potentials midway between those of the film's equilibria with its two neighbouring solids. In rev-vdW-DF2's tests of this slab with Cl, CO and an adatom, a finer k-mesh than the energies' moved an energy of adsorption by up to 0.04 eV (2.2%), a wider cell (where the site was the same) by 0.02 eV (1.0%), and more held layers by 0.08 eV (4.1%), where the percentages are of those energies' mean size.", "method": "Plane-wave PAW DFT in our DFT code. rev-vdW-DF2 made the structures and vibrations, from starts that learned potentials proposed, and r²SCAN+rVV10, optB88-vdW and RPBE are single points on those structures. optB88-vdW is close kin to rev-vdW-DF2, so their agreement shows little. RPBE has no dispersion, so it binds large fragments too weakly, to the slab and to each other. A star marks what is adsorbed. Energies are electronic, with no zero-point energy unless they say so. PET-MAD ran with D3 dispersion. The slab is Al32Ir32, with its lowest 32 atoms held, in a cell of 1.02 nm² by 25 Å, with a dipole correction. Its k-mesh is 2×2 shifted for structures and 3×3 for energies, which are extrapolated from a Gaussian smearing of 0.2 eV. Each energy had a search for lower electronic states. rev-vdW-DF2's also tested for a magnet, and the other methods have spin only where it found one. In a bond or a structure the slab's atoms are marked (s) and the layer's (l), and z is from the slab's highest atom under the layer alone. Atoms count as bonded within 1.22 times the sum of their covalent radii plus 0.1 Å, and hollows of different stacking aren't told apart. Wavenumbers are with the slab held still, so by the reduced mass the stretch of a bond to one of its atoms is too low, by up to about half where that atom is much the lighter. The layer is held still too, so the stretch of a heavy atom's bond to one of its light atoms can be several times too low. The layer serves as the surface. Its atoms stay near their places in the lowest arrangement found in which all touch the slab, and none of the slab's moves by over about 1.8 Å. Each energy is taken against that layer alone. Whatever the equation names is added to the whole layer. Whether such a layer would form, or last at a process's temperature, isn't tested here.", "the_layer_alone_in_rev-vdW-DF2": {"copies_by_their_bonds": {"Al to 2 Al and 2 Ir": 4}}, "known_errors": ["Against 9 binding energies of H, O and small molecules on Ru, Rh and Ir, derived from measurements, the mean absolute error was 0.33 eV (29% of the mean size) in rev-vdW-DF2, 0.49 (43%) in r²SCAN+rVV10, 0.33 (29%) in optB88-vdW and 0.29 (25%) in RPBE. In rev-vdW-DF2, all of them were too strong. RPBE's error is mostly that of NH₃ and two alkanes, which it binds too weakly or not at all. In rev-vdW-DF2, 7 differences between them of over 0.2 eV (0.61 on average) were 25% off, and 100% had the right sign. So rev-vdW-DF2 missed our pass mark (0.2 eV and 25%, with differences under 50% off and 85% right in sign). Trends between faces are barely tested. No measured case had a halogen, a precursor or a large ligand, or was on Mo or a compound.", "In all 26 whole reactions that were checked against tabulated enthalpies (of metal halides, carbonyls and RuO₄), all four methods put the way from the gaseous precursor to the film too far uphill, by a mean 1.6 to 1.9 eV a molecule (47% to 57% of the mean size). Their spread doesn't show this error, and how it's shared among the steps is unknown.", "That check is of clean faces. Among spectators only two values were checked, water's binding among O on Ru and CO's barrier to burning among O on Rh (with 0.44 of a layer, against the measured 0.5), and the mean absolute error was 0.18 eV (20% of the mean size) in rev-vdW-DF2, 0.33 (37%) in r²SCAN+rVV10, 0.18 (21%) in optB88-vdW and 0.27 (30%) in RPBE. These are too few for a pass.", "A lower arrangement may exist. A fragment that is no step's reactant has seldom had such a start.", "Of 161 random states and tops on covered faces, a search twice as long from another seed found one lower by over 0.1 eV for 29 (18%), by 1.12 eV at most, and only a higher one for 25. It found one for 1 of the 2 that had none.", "In 14 random cases with no spin in the narrower cells, VASP's r²SCAN+rVV10 gave the saddles' heights over their two ends within 0.008 eV of this program's on average (1.0% of their mean size), and 0.04 eV at worst."], "search": "The learned potential PET-MAD relaxed 112 starts, and then 64 changes to the lowest. The starts brought the free molecule down onto the layer, and as that could bond its centre to the surface, 48 more were docked. Another learned potential relaxed the lowest again, with more starts. DFT relaxed 5 of the proposed structures.", "reaction": "AlI3(g) → AlI3*", "its_energy_eV": {"covered": {"rev-vdW-DF2": -2.43, "r²SCAN+rVV10": -2.74, "optB88-vdW": -2.52, "RPBE": -1.81, "range": "0.93 eV, 39% of their mean size (0.31 eV without RPBE)", "signs": "agree"}, "clean": {"rev-vdW-DF2": -3.26, "r²SCAN+rVV10": -3.6, "optB88-vdW": -3.19, "RPBE": -1.97}}, "rise_from_the_clean_face_eV": {"rev-vdW-DF2": 0.82, "r²SCAN+rVV10": 0.87, "optB88-vdW": 0.67, "RPBE": 0.15, "range": "0.72 eV, 115% of their mean size (0.20 eV without RPBE)", "signs": "agree"}, "in_rev-vdW-DF2": {"bonded": "Al to 1 Al; I to 1 Al (×2)", "bonded_on_the_clean_face": "Al to 1 Al and 1 Ir; I to 1 Ir; I to 1 Al and 1 Ir", "bonds_to_the_slab_Å": {"Al1–Al(l)": [2.61], "I3–Al(l)": [2.79], "I4–Al(l)": [2.65]}, "own_bonds_Å": {"Al1–I2": 2.53, "Al1–I3": 2.87, "Al1–I4": 2.92}, "bader_charge_e": -1.17, "bader_charges_e": {"Al1": 0.91, "I2": -0.69, "I3": -0.69, "I4": -0.7}, "work_function_eV": {"the_layer_alone": 4.16, "with_it": 4.74}, "structure_Å": "Al1 0.00 0.00 3.96; I2 0.37 -0.70 6.36; I3 1.58 2.40 3.95; I4 -2.77 0.90 4.15; Al(l) -0.28 -1.31 1.72; Al(l) 2.92 3.34 1.69; Al(l) -3.70 1.01 1.67"}, "doubts": ["Some of these results are doubtful; see the notes after them."], "notes_on_the_results": {"doubts": ["On PET-MAD 85 of 112 starts of AlI3* broke up, so it may split as it lands. Its state is only the lowest that stayed whole.", "On PET-MAD 61 of 112 starts of AlI3* on the clean face broke up, so it may split as it lands. Its state is only the lowest that stayed whole."]}, "run_times": ["a search for a fragment's layers with the learned potential PET-MAD (84 atoms): 885 s on 16 vCPUs (AMD EPYC).", "anneals by molecular dynamics, and relaxations with a learned potential, and not DFT (68 atoms): 103 s on one shared H100.", "relaxations with a learned potential, and not DFT, 2 runs (68 to 72 atoms): 1 to 30 s each on one shared H100.", "rev-vdW-DF2 relaxation of a slab in our DFT code, 10 runs (68 to 72 atoms): 38 to 168 s each on 16 vCPUs (AMD EPYC, Intel Xeon).", "rev-vdW-DF2 single point on a slab in our DFT code, with a search for lower electronic states, 4 runs (68 to 72 atoms): 30 to 231 s each on 16 vCPUs (AMD EPYC, Intel Xeon).", "a search for a fragment's poses with the learned potential PET-MAD (72 atoms): 542 s on 16 vCPUs (AMD EPYC).", "r²SCAN+rVV10 single point on a slab in our DFT code, with a search for lower electronic states, 2 runs (68 to 72 atoms): 115 to 124 s each on 16 vCPUs (AMD EPYC).", "optB88-vdW single point on a slab in our DFT code, with a search for lower electronic states, 2 runs (68 to 72 atoms): 34 to 75 s each on 16 vCPUs (AMD EPYC, Intel Xeon).", "RPBE single point on a slab in our DFT code, with a search for lower electronic states, 2 runs (68 to 72 atoms): 22 to 51 s each on 16 vCPUs (AMD EPYC, Intel Xeon).", "rev-vdW-DF2 force constants of an adsorbate by finite differences in our DFT code (72 atoms): 201 s on 16 vCPUs (AMD EPYC)."]}